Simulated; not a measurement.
{"film": "amorphous CaMgSi₂O₆", "guest": "Ta", "method": "Plane-wave PAW DFT in our DFT code, at Γ, in fixed periodic cells with one added atom of the guest. Many starts were proposed by a learned potential, and r²SCAN found every structure here, with a cutoff of 330 eV, coarse grids and a held total spin. Energies are single points at those structures, with a free spin and the program's search for lower electronic states, in r²SCAN, r²SCAN+rVV10 and PBEsol at 570 eV, and in HSE06 and DD-PBE0 at 510 eV. (The cutoffs are smooth, and the program's warnings quote their upper ends, 10% higher.) Another method may prefer another site, spin or path than r²SCAN's. DD-PBE0 is PBE0 with 1/ε∞ of exact exchange, here 0.38. A full shell with a wide gap was tested for a magnetic state only in r²SCAN. There is no spin–orbit coupling, and no thermal or zero-point term. A cell's highest filled and lowest empty Kohn–Sham levels are given where they lie at the guest, shifted for its images, which can put them outside the gap.", "cells": "The film is modelled by 6 periodic cells, with no surface, which were chosen from 8 for a low energy, a wide gap and few dangling bonds. First the learned potential PET-MAD-S 1.6 quenched them from the melt at a median rate of about 70 K/ps, with springs to keep hot anions from pairing. r²SCAN, in an earlier build of our DFT code, then aged each by keeping whichever of over 100 local disturbances lowered it, and r²SCAN+rVV10 relaxed it to zero stress. This record uses 2 of them.", "check_against_measurements": "We found no measured energy of solution or charge level to check these against. Ten ions' bonds in silica, two silicate glasses and As₂Se₃ were a mean of 3.7% from those in X-ray absorption, and mostly too long, which missed our mark of 3%. The measured ions have compensating charges nearby, which these lack, and six are in a glass of another composition.", "known_errors": "Cells scatter by a median 0.14 eV, and in 10 trials another seed's first search moved the stablest energy by a mean of 0.15 eV (each about 6% of a typical one), and at worst by 0.65 eV. In cells four times as large, 9 energies at charge +1 moved by a mean of 0.02 eV (about 1%), 16 at +2 by 0.10 eV (2%), and 10 at higher charges by 0.25 eV (5%), and at worst by 0.53 eV. About a tenth of charged sites have a potential that is centred away from the guest, and can be further off. VASP's r²SCAN, at the same structures, differed from 21 energies of solution by a mean of 0.04 eV (1.5%). A search twice as hard found a site over 0.1 eV lower for 16 of 81 charges, and ended that much higher for 3. Real films have rarer and deeper sites, and other defects, than a few small cells do, and their density may differ.", "film_alone": {"atoms_in_a_cell": {"Ca": 11, "Mg": 11, "O": 66, "Si": 22}, "density_g_per_cm3": 2.88, "r²SCAN_permittivity_at_Γ_as_a_median_of_three_cells": {"static": 7.91, "optical": 2.63}, "gap_at_Γ_eV": {"r²SCAN": 4.8, "r²SCAN+rVV10": 4.7, "PBEsol": 4.13, "HSE06": 5.9, "DD-PBE0": 7.95}}, "definitions": "An energy of solution is that of moving one atom from its own crystal (bcc Ta, relaxed in each semilocal method on a dense mesh), or from the vacuum, to the lowest site found in a cell. Any electrons go to or from the middle of that method's gap. A real contact sets another Fermi level, and each eV higher adds the charge × 1 eV, so a negative energy needn't mean that the metal dissolves. A charge is the whole cell's, and needn't be the guest's oxidation state. Its images are corrected by Kumagai and Oba's scheme. Charges from 0 to +4 were tried. A learned potential relaxed over 100 starts in a cell, in its voids and its bonds, and at each charge r²SCAN relaxed the lowest few and some others. In cell 1 r²SCAN also started from low sites found there for Ni, Ti and Mo. In cell 2 r²SCAN also started from low sites found there for Co and Mo. The guest replaces no atom, so a slow reaction with the film could end lower. A charge has values only if r²SCAN leaves no loose electron, hole or spin in the film in at least half of the cells, though the film's own bonds may take up or give a pair of electrons. A level under 0 or over the gap lies in a band. Two of the film's atoms count as bonded up to 0.33 Å over their covalent radii's sum, unless both are Si, Ge, B or P and they share two or more N, O or C neighbours. A bond is listed as broken or made only if their distance also changes by over 0.5 Å, and a metal's contacts with metals, Si or Ge aren't listed.", "stablest_charge_at_mid-gap": {"r²SCAN": "+3", "r²SCAN+rVV10": "+3", "PBEsol": "+3", "HSE06": "+3", "DD-PBE0": "+4"}, "its_mean_energy_of_solution_eV": {"from_its_crystal": {"r²SCAN": -0.14, "r²SCAN+rVV10": -0.4, "PBEsol": -0.32}, "from_the_free_atom": {"r²SCAN": -8.06, "r²SCAN+rVV10": -8.71, "PBEsol": -9.25, "HSE06": -8.35, "DD-PBE0": -9.05}}, "references'_moments_μB": {"the_free_atom": 3.0}, "mean_charge_levels_over_the_valence_edge_eV": {"r²SCAN": {"+4/+3": 1.81, "+3/+2": 2.69, "+2/+1": 2.97, "+1/0": 3.85}, "r²SCAN+rVV10": {"+4/+3": 1.78, "+3/+2": 2.71, "+2/+1": 2.95, "+1/0": 3.79}, "PBEsol": {"+4/+3": 1.22, "+3/+1": 2.55, "+1/0": 3.52}, "HSE06": {"+4/+3": 2.75, "+3/+2": 3.42, "+2/+1": 3.86, "+1/0": 4.85}, "DD-PBE0": {"+4/+3": 4.15, "+3/+2": 4.53, "+2/+1": 5.27, "+1/0": 6.18}}, "methods_agree_on": {"the_stablest_charge": false, "the_sign_from_its_crystal": true, "the_sign_from_the_free_atom": true}, "by_charge": {"0": {"mean_from_its_crystal_eV": {"r²SCAN": 2.16, "r²SCAN+rVV10": 2.0, "PBEsol": 2.12}, "mean_from_the_free_atom_eV": {"r²SCAN": -5.76, "r²SCAN+rVV10": -6.31, "PBEsol": -6.82, "HSE06": -5.08, "DD-PBE0": -4.83}, "r²SCAN_lowest_sites": {"cell 1": {"from_its_crystal_eV": 2.52, "film's_bonds_changed": {"broken": {"Ca–O": 15, "Mg–O": 8, "Si–O": 4}, "made": {"Ca–O": 11, "Mg–O": 12, "Si–O": 2}}, "neighbours_Å": "O 1.81, O 2.08, O 2.21, O 2.26, Si 2.59, Si 2.62", "guest's_Bader_charge_e": 2.05, "cell's_moment_μB": 1.0, "guest's_Hirshfeld_moment_μB": 0.62, "highest_filled_level": {"over_the_film's_valence_edge_eV": 3.06, "share_on_the_guest": 0.52}, "lowest_empty_level": {"over_the_film's_valence_edge_eV": 4.64, "share_on_the_guest": 0.37}, "atoms_within_3.6_Å_of_the_guest_xyz": "O 0.97 1.50 0.32; O 1.71 -1.18 0.08; O -1.41 -1.71 0.07; O -0.18 -0.96 2.04; Si -1.89 1.44 -1.04; Si 0.58 -0.68 -2.46; Si -1.00 -2.27 1.54; Ca 2.95 1.22 -0.89; O 0.69 -2.36 -2.23; Mg 1.50 -0.69 3.00; O -1.50 3.00 -0.72; O 2.14 -0.19 -2.72; Mg -3.26 -1.17 -0.60; Si 2.30 -2.59 0.63"}, "cell 2": {"film's_bonds_changed": {"broken": {"Ca–O": 17, "Mg–O": 15, "Si–O": 10}, "made": {"Ca–O": 19, "Mg–O": 20, "Si–O": 6, "Si–Si": 1}}, "neighbours_Å": "O 1.80, O 1.95, O 1.96, O 1.98, O 2.35, Si 2.82", "guest's_Bader_charge_e": 2.76, "cell's_moment_μB": 1.0, "guest's_Hirshfeld_moment_μB": 0.08}}}, "+1": {"mean_from_its_crystal_eV": {"r²SCAN": 0.71, "r²SCAN+rVV10": 0.56, "PBEsol": 0.66}, "mean_from_the_free_atom_eV": {"r²SCAN": -7.21, "r²SCAN+rVV10": -7.75, "PBEsol": -8.27, "HSE06": -6.98, "DD-PBE0": -7.03}, "r²SCAN_lowest_sites": {"cell 1": {"from_its_crystal_eV": 1.02, "charge_correction_in_that_eV": 0.2, "film's_bonds_changed": {"broken": {"Ca–O": 19, "Mg–O": 13, "Si–O": 4}, "made": {"Ca–O": 18, "Mg–O": 15, "Si–O": 3}}, "neighbours_Å": "O 1.82, O 2.12, O 2.21, O 2.38, Si 2.55, O 2.63, Mg 3.02", "guest's_Bader_charge_e": 1.6, "cell's_moment_μB": 0, "highest_filled_level": {"over_the_film's_valence_edge_eV": 2.89, "share_on_the_guest": 0.55}, "lowest_empty_level": {"over_the_film's_valence_edge_eV": 4.36, "share_on_the_guest": 0.41}}, "cell 2": {"charge_correction_in_that_eV": 0.21, "film's_bonds_changed": {"broken": {"Ca–O": 16, "Mg–O": 15, "Si–O": 10}, "made": {"Ca–O": 18, "Mg–O": 18, "Si–O": 6, "Si–Si": 1}}, "neighbours_Å": "O 1.82, O 1.94, O 1.96, O 1.97, O 2.40, Si 2.69, O 2.96", "guest's_Bader_charge_e": 2.75, "cell's_moment_μB": 0, "highest_filled_level": {"over_the_film's_valence_edge_eV": 1.12, "share_on_the_guest": 0.13}, "lowest_empty_level": {"over_the_film's_valence_edge_eV": 3.83, "share_on_the_guest": 0.56}}}}, "+2": {"mean_from_its_crystal_eV": {"r²SCAN": 0.15, "r²SCAN+rVV10": -0.04, "PBEsol": 0.29}, "mean_from_the_free_atom_eV": {"r²SCAN": -7.77, "r²SCAN+rVV10": -8.35, "PBEsol": -8.64, "HSE06": -7.88, "DD-PBE0": -8.33}, "r²SCAN_lowest_sites": {"cell 1": {"from_its_crystal_eV": 0.25, "charge_correction_in_that_eV": 0.9, "film's_bonds_changed": {"broken": {"Ca–O": 20, "Mg–O": 13, "Si–O": 4}, "made": {"Ca–O": 20, "Mg–O": 14, "Si–O": 3}}, "neighbours_Å": "O 1.82, O 2.12, O 2.15, O 2.20, O 2.25, Si 2.60", "guest's_Bader_charge_e": 2.22, "cell's_moment_μB": 1.0, "guest's_Hirshfeld_moment_μB": 0.69, "highest_filled_level": {"over_the_film's_valence_edge_eV": 1.9, "share_on_the_guest": 0.59}, "lowest_empty_level": {"over_the_film's_valence_edge_eV": 3.58, "share_on_the_guest": 0.54}, "atoms_within_3.6_Å_of_the_guest_xyz": "O -0.54 -1.37 -1.07; O -1.81 -0.23 1.08; O 1.31 1.66 0.37; O 1.86 -0.28 -1.14; O 1.26 -1.38 1.25; Si -2.00 1.18 -1.16; Si 2.57 1.08 -0.59; Mg -2.45 -1.70 -0.16; O -0.39 1.05 2.84; Si -1.73 0.14 2.66; Ca 0.65 -0.28 -3.17; O -3.12 -0.04 -1.26; Mg 0.60 -0.99 3.17; Mg 1.71 1.85 2.41; Si 1.17 -3.04 1.46"}, "cell 2": {"charge_correction_in_that_eV": 0.86, "film's_bonds_changed": {"broken": {"Ca–O": 16, "Mg–O": 15, "Si–O": 10}, "made": {"Ca–O": 22, "Mg–O": 20, "Si–O": 7, "Si–Si": 1}}, "neighbours_Å": "O 1.94, O 1.98, O 2.00, O 2.00, O 2.08, O 2.36", "guest's_Bader_charge_e": 2.63, "cell's_moment_μB": 1.0, "guest's_Hirshfeld_moment_μB": 0.72, "highest_filled_level": {"over_the_film's_valence_edge_eV": 2.63, "share_on_the_guest": 0.61}, "lowest_empty_level": {"over_the_film's_valence_edge_eV": 3.69, "share_on_the_guest": 0.51}}}}, "+3": {"mean_from_its_crystal_eV": {"r²SCAN": -0.14, "r²SCAN+rVV10": -0.4, "PBEsol": -0.32}, "mean_from_the_free_atom_eV": {"r²SCAN": -8.06, "r²SCAN+rVV10": -8.71, "PBEsol": -9.25, "HSE06": -8.35, "DD-PBE0": -8.88}, "r²SCAN_lowest_sites": {"cell 1": {"from_its_crystal_eV": 0.0, "charge_correction_in_that_eV": 1.54, "film's_bonds_changed": {"broken": {"Ca–O": 9, "Mg–O": 5, "Si–O": 1}, "made": {"Ca–O": 7, "Mg–O": 4}}, "neighbours_Å": "O 1.84, O 1.96, O 2.00, O 2.03, O 2.07, O 2.21", "guest's_Bader_charge_e": 3.04, "cell's_moment_μB": 0, "lowest_empty_level": {"over_the_film's_valence_edge_eV": 3.28, "share_on_the_guest": 0.58}}, "cell 2": {"charge_correction_in_that_eV": 1.97, "film's_bonds_changed": {"broken": {"Ca–O": 17, "Mg–O": 14, "Si–O": 10}, "made": {"Ca–O": 21, "Mg–O": 19, "Si–O": 7, "Si–Si": 1}}, "neighbours_Å": "O 1.88, O 1.89, O 1.93, O 1.96, O 2.02, O 2.23", "cell's_moment_μB": 0, "lowest_empty_level": {"over_the_film's_valence_edge_eV": 2.7, "share_on_the_guest": 0.6}}}}}, "doubts": ["The cells are too small for a higher charge, which may be stabler."], "notes_on_the_results": {"doubts": ["At charge 0 in cell 2, in r²SCAN, r²SCAN+rVV10, PBEsol, HSE06 and DD-PBE0, much of the spin lies in the film, away from the guest."]}, "run_times": ["the guest's starting places, by geometry alone, 2 runs: 8 s each on 4 vCPUs (AMD EPYC 9755).", "relaxations with a learned potential, and not DFT, 20 runs (111 atoms): 4 to 43 s each on one shared H100.", "relaxations at each charge, in r²SCAN at the searches' cutoff, in our DFT code, 2 runs (111 atoms): 244 to 259 s each on one H100.", "relaxations at each charge, in r²SCAN at the searches' cutoff, in our DFT code, 13 runs (111 atoms): 380 to 4,807 s each on 4 vCPUs (AMD EPYC, AMD EPYC 9755).", "relaxations of the film with the guest taken out, in r²SCAN at the searches' cutoff, in our DFT code, 5 runs (110 atoms): 138 to 1,106 s each on 4 vCPUs (AMD EPYC 9755).", "single points in r²SCAN, with the search for lower states, in our DFT code, 5 runs (110 atoms): 83 to 357 s each on 8 vCPUs (AMD EPYC 9755).", "single points in r²SCAN, then r²SCAN+rVV10, then PBEsol, with the search for lower states, in our DFT code, 12 runs (110 to 111 atoms): 50 to 474 s each on 8 vCPUs (AMD EPYC, AMD EPYC 9755, Intel Xeon).", "single points in HSE06, then DD-PBE0, with the search for lower states, in our DFT code, 2 runs (110 atoms): 20 to 23 s each on one H200.", "single points in HSE06, then DD-PBE0, with the search for lower states, in our DFT code, 10 runs (111 atoms): 27 to 52 s each on one H100.", "the free atom in r²SCAN, in our DFT code (1 atoms): 185 s on 8 vCPUs (Intel Xeon).", "the free atom in r²SCAN+rVV10, in our DFT code (1 atoms): 312 s on 8 vCPUs (Intel Xeon).", "the free atom in PBEsol, in our DFT code (1 atoms): 91 s on 8 vCPUs (AMD EPYC).", "the free atom in HSE06, in our DFT code (1 atoms): 146 s on 8 vCPUs (AMD EPYC).", "the free atom in DD-PBE0, in our DFT code (1 atoms): 281 s on 8 vCPUs (AMD EPYC 9755).", "the guest's own crystal, relaxed in r²SCAN, in our DFT code (1 atoms): 25 s on 8 vCPUs (Intel Xeon).", "the guest's own crystal, relaxed in r²SCAN+rVV10, in our DFT code (1 atoms): 25 s on 8 vCPUs (Intel Xeon).", "the guest's own crystal, relaxed in PBEsol, in our DFT code (1 atoms): 19 s on 8 vCPUs (AMD EPYC)."]}